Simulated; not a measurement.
{"formula": "CeAgBr6", "space_group": "P-1", "property": "relaxed structure and formation energy", "method": {"name": "r²SCAN+rVV10", "program": "dft", "known_error": "On crystals of molecules or chains in our tests, it missed measured formation enthalpies by 0.07 eV per atom and volumes by 3% on average. Its competing phases and elements may have used any of our builds. Put on one zero, their energies agreed within 0.13 meV per atom in nine of ten, but about one magnetic run in fifty ended in another state."}, "notes": ["DFT took every step of the relaxation. No distortion of lower symmetry was looked for, except any that an order of spins or orbitals brings, so the crystal may be unstable against one.", "The hull is built from a list of measured and predicted phases of these elements, in the same method. Most of those were relaxed by a learned potential and then loosely by DFT, which in a few left the potential's cell as it was.", "In our tests the cohesive energies of 22 transition metals missed by 0.4 eV per atom on average, and a compound carries its elements' errors in proportion.", "A label such as Br1 counts that element's sites, in the structure's order.", "The formation energy is relative to fcc Ag, fcc Ce and solid Br₂.", "Our list of phases has no other structure of this formula, so none was compared.", "r²SCAN leaves the 4f electron of trivalent Ce at the Fermi level, which can make an insulator a metal. A partly filled 4f shell has several states in r²SCAN, and a calculation can end in one that is up to 0.1 eV per atom above the lowest.", "Its gap is called direct or indirect in the zone of the magnetic cell, which is twice as large as the crystal's primitive cell and folds its bands.", "r²SCAN+rVV10 can choose the wrong magnetic order, or give one to a crystal that really has none."], "caution": "Some of these results are doubtful; see the notes after them.", "structure": {"cell": {"a": 6.583, "b": 6.62, "c": 6.946, "alpha": 78, "beta": 86.72, "gamma": 61.86}, "sites": [["Ag", "1a", 0, 0, 0], ["Ce", "1b", 0, 0, 0.5], ["Br", "2i", 0.0168, 0.3173, 0.7106], ["Br", "2i", 0.3018, 0.0335, 0.2044], ["Br", "2i", 0.354, 0.6575, 0.7483]], "relaxed_in": "r²SCAN+rVV10", "before_relaxation": {"source": "a calculated one from the Alexandria database", "space_group": "C2/m", "cell": {"a": 7.47, "b": 11.953, "c": 7.086, "beta": 97.3}, "sites": [["Ag", "2a", 0, 0, 0], ["Ce", "2c", 0, 0, 0.5], ["Br", "4i", 0.3222, 0, 0.7298], ["Br", "8j", 0.1259, 0.1576, 0.2442]]}}, "values": {"formation_energy_eV_per_atom": -1.157, "energy_above_hull_meV_per_atom": 56, "cohesive_energy_eV_per_atom": 3.21, "band_gap_eV": 0.26, "gap_is_direct": false, "least_direct_gap_eV": 0.3, "density_g_per_cm3": 4.63, "volume_Å3_per_atom": 32.6, "magnetic_order": "antiferromagnetic", "kind_of_order_is_decided_in_this_method": true, "net_moment_μB_per_formula_unit": 0.0, "dimensions_of_bonding": 1, "is_polar": false, "nearest_neighbours_Å": {"Ag–Br": 2.62, "Ce–Br": 2.72}, "neighbours": {"Ag": "6 Br (2 at 2.62, 2 at 2.63 and 2 at 3.14 Å) and 2 Ce at 3.47 Å [AgBr₆ octahedron, uneven bonds, angles 82 to 98°]", "Ce": "6 Br (2 at 2.72, 2 at 2.82 and 2 at 2.84 Å) and 2 Ag at 3.47 Å [CeBr₆ octahedron, angles 83 to 97°]", "Br1": "1 Ag at 2.63 Å and 1 Ce at 2.84 Å", "Br2": "1 Ag at 2.62 Å and 1 Ce at 2.82 Å", "Br3": "1 Ce at 2.72 Å and 1 Ag at 3.14 Å"}, "lowest_mixture_of_other_formulas": [{"formula": "CeBr4", "space_group": "I4_1/a", "share_of_atoms": 0.625, "formation_energy_eV_per_atom": -1.754, "structure_is_by_analogy": true}, {"formula": "Ag3Br4", "space_group": "C2/m", "share_of_atoms": 0.292, "formation_energy_eV_per_atom": -0.397, "structure_is_by_analogy": true}, {"formula": "Br2", "share_of_atoms": 0.083}], "energy_above_that_mixture_meV_per_atom": 56}, "notes_on_the_results": {"notes": ["The crystal's relaxation began in space group C2/m with 8 atoms in the primitive cell, and didn't keep that symmetry.", "Through its 6 Br, Ag shares faces with 2 Ce. Through its 6 Br, Ce shares faces with 2 Ag.", "The strongest bonds, judged by their lengths, form chains, and the shortest contact between those is Br–Br at 3.33 Å.", "Against the structure on which the magnetic orders were first compared, the lowest one's relaxation strains the crystal by up to 8.3% and shifts atoms by up to 0.33 Å.", "In r²SCAN+rVV10, a gap as narrow as this crystal's is often half the real one, or less.", "Its Ce comes out tetravalent, with no moment, which is doubtful in a compound without N, O, F or Cl: in our tests Ce was trivalent in all 30 such compounds that had a gap and a measured structure, though most of their formulas ask for that. So the real crystal, if it exists, may have moments on Ce, and then a narrower gap or none, whatever the method's usual error."]}, "run_times": {"relaxation_and_ground_state": ["The learned potential PET-MAD, first guess at the structure, which DFT may not use (8 atoms): 16 s on 4 vCPUs (AMD EPYC).", "r²SCAN+rVV10 single point, 4 runs (8 atoms): from 9 s (108 k-points, light settings) to 21 s (5×5×5 k-mesh, light settings) on 4 vCPUs, summing to 61 s.", "r²SCAN+rVV10 single point, 40 runs (spin-polarised): from 7 s (8 atoms, 96 k-points, light settings) to 41 s (16 atoms, 90 k-points, light settings) on 16 vCPUs, summing to 11 min.", "r²SCAN+rVV10 relaxation, 14 runs: from 8 s (8 atoms, 60 k-points, spin-polarised, 2 steps) to 4.5 min (16 atoms, 180 k-points, spin-polarised, 12 steps) on 16 vCPUs (Intel Xeon), summing to 15 min.", "r²SCAN+rVV10 single point with band energies, 6 runs (16 atoms, 224 k-points, spin-polarised): from 74 s (bands at 15 k-points) to 2.4 min (bands at 155 k-points) on 16 vCPUs (Intel Xeon), summing to 11 min.", "Together these used 9.9 vCPU-hours."]}}